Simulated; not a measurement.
{"formula": "La3TiSb5", "space_group": "P6_3/mcm", "property": "core-level binding energy in X-ray photoemission", "of": {"line": "La 3d5/2"}, "method": {"name": "HSE06 without the valence electrons' spin–orbit coupling, with a core electron lifted to the Fermi level on one atom in a supercell of 36 atoms, and the valence electrons relaxed (ΔSCF)", "program": "dft", "known_error": "In our tests without moments, this calculation in HSE06 put 15 measured lines of elements past Ti too low by 0.4 to 2.8 eV, so only differences between one element's crystals should be set against measurements."}, "notes": ["A real line of La is often split, since a hole can change the filling of the f shell or couple to it, and this gives only one energy for it.", "The energies are the calculation's own, with no measured line to set their scale. In the supercell, the DFT code's search for a lower state of the electrons was off. Satellites, vibrations and surfaces are left out."], "values": {"binding_energy_from_the_fermi_level_eV": 826.75, "counted_from": "the Fermi level"}, "structure": {"cell": {"a": 9.566, "c": 6.278}, "sites": [["La", "6g", 0.3819, 0, 0.25], ["Ti", "2b", 0, 0, 0], ["Sb", "4d", "1/3", "2/3", 0], ["Sb", "6g", 0.7518, 0, 0.25]], "relaxed_in": "r²SCAN+rVV10", "starting_structure": "a calculated one from the Materials Project"}, "ground_state": {"method": "r²SCAN+rVV10", "program": "dft", "energy_above_hull_meV_per_atom": 0, "magnetic_order": "none"}, "notes_on_the_results": {"notes": ["The same calculation in plain r²SCAN gives 829.25 eV. Part of that difference is the core's own, and alike in all of the element's crystals."]}, "run_times": {"this_property": ["HSE06 single point (18 atoms, 96 k-points): 4.9 min on 16 vCPUs (Intel Xeon).", "HSE06 ΔSCF core-level binding energy from a ground state and a spin-polarised core-hole run (36 atoms, 48 k-points): 2.0 h on 32 vCPUs (Intel Xeon).", "r²SCAN+rVV10 single point (18 atoms, 96 k-points): 49 s on 4 vCPUs (Intel Xeon).", "r²SCAN single point (18 atoms, 96 k-points): 34 s on 4 vCPUs (Intel Xeon).", "r²SCAN ΔSCF core-level binding energy from a ground state and a spin-polarised core-hole run (36 atoms, 48 k-points): 19 min on 16 vCPUs (AMD EPYC).", "Together these used 72 vCPU-hours."]}}